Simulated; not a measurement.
{"formula": "UO3", "space_group": "Pm-3m", "property": "point defect", "of": {"defect": "Cl on O's site"}, "method": {"name": "r²SCAN supercell at one k-point, searched from several starting structures in PBEsol, corrected for its size, and set against HSE06's band edges", "program": "VASP 6.6.1, with our DFT code for the band edges and the permittivity, and pydefect 0.10.1 for the correction"}, "notes": ["Charges from +1 to −1 were calculated, in a supercell of 48 atoms whose images lie 10.1 Å apart. There, at one mean-value k-point, away from Γ, VASP relaxed nine defect structures with PBEsol, and then, with r²SCAN, the best at each charge that the defect held. A relaxation stops, often at its first step in the second functional, once it is predicted to gain under 4 meV more in the first or 8 meV in the second, and that gain is counted. One that runs out of steps may have up to 50 meV left. The size correction (after Kumagai and Oba) uses a static permittivity of 23.", "The band edges are HSE06's, by our DFT code, 3.2 eV apart. Aligned by the mean electrostatic potential, HSE06's valence-band top lies 0.70 eV below r²SCAN's, and its conduction-band bottom 0.68 eV above r²SCAN's, whose gap is 1.86 eV with the supercell's settings. These values leave out spin–orbit coupling, which narrows the ground state's gap by 0.84 eV. Unless it is said below, a deep level stays put while those edges move, so its depth changes by that edge's shift.", "The remaining notes are on the crystal's structure and ground state.", "A real form can lie above another if it is made at high pressure or temperature. DFT can also misrank two forms, as r²SCAN puts rutile above anatase, and hcp Co above bcc.", "Where empty 5f levels set the gap, that in r²SCAN can be far narrower than a hybrid functional's, and we haven't tested it against measurement.", "With spin–orbit coupling a gap in r²SCAN is usually too narrow, so it needn't be nearer the real one than the gap without."], "caution": "Some of these results are doubtful; see the notes after them.", "values": {"stable_charges": null, "transition_levels": null, "formation_energy_with_fermi_level_at_valence_band_top_eV": null, "formation_energy_with_fermi_level_in_mid_gap_eV": null}, "structure": {"cell": {"a": 4.14}, "sites": [["U", "1a", 0, 0, 0], ["O", "3d", 0.5, 0, 0]], "relaxed_in": "r²SCAN", "starting_structure": "a measured one from the Crystallography Open Database"}, "ground_state": {"method": "r²SCAN", "program": "our DFT code", "energy_above_hull_meV_per_atom": 19, "magnetic_order": "none"}, "notes_on_the_results": {"notes": ["The perfect crystal gains by a distortion that a defect or a carrier set off in another calculation, so it is probably unstable at 0 K, and these numbers are for the undistorted form.", "The defect's levels aren't settled, since at a charge of +1 and 0 the whole cell rearranged. Started from the same rearrangement, the perfect supercell gains nothing that matters in PBEsol, so the rearrangement is the defect's own, and reaches too far for this cell.", "These further numbers aren't settled. States at a charge of +1 and 0 aren't counted, since the whole cell rearranged. If they are counted, then by r²SCAN's own states, at +1 and 0, (+1/0) lies 0.89 eV below the conduction-band bottom. The formation energy in mid-gap is then 0.68 eV, under the conditions of growth that favour the defect most.", "The remaining notes are on the crystal's structure and ground state.", "The crystal lies 19 meV per atom above another structure of this formula, one from our own calculations in space group I4/mmm."], "on_the_method": {"known_error": "Twenty donors' levels were 0.15 eV from measured ones on average, but the seven deeper than 0.1 eV were 0.4 off and the worst 1.4; formation energies were 0.5 eV off for Schottky and Frenkel pairs, nearly all in halides, and a like calculation of neutral oxygen vacancies was 0.8 eV off."}}, "run_times": {"this_property": ["Our DFT code, r²SCAN single point (4 atoms, 128 k-points): 2 s on 4 vCPUs (AMD EPYC).", "Our DFT code, HSE06 single point (4 atoms, 128 k-points): 5 s on 16 vCPUs (Intel Xeon).", "Our DFT code, r²SCAN single point with band energies (4 atoms, 256 k-points, bands at 4 k-points): 6 s on 4 vCPUs (Intel Xeon).", "Our DFT code, r²SCAN DFPT Γ-point phonons, permittivity and Born charges with their ground state (4 atoms, 256 k-points, 256-point k-mesh for the field's response in a reduced basis, 800-point k-mesh for the sum of the electric susceptibility): 91 s on 4 vCPUs (Intel Xeon).", "pydefect, finite-size charge corrections, 8 runs: 2 s each on 4 vCPUs, summing to 16 s.", "Its runs, timed or not, include those on the perfect crystal, and any on an element, but not those behind its hull of competing phases."]}}